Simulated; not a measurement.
{"formula": "Rb3U3NpS8", "space_group": "R-3m", "property": "electric field gradients and quadrupole couplings", "method": {"name": "r²SCAN+rVV10", "program": "dft", "known_error": "In our tests on 74 crystals, none a known magnet or with a U, 83 quadrupole couplings lay typically 10% from the measured ones, but small ones can be far off, and in four salts with nearly degenerate d orbitals Fe's Mössbauer splittings were mostly 1.6 to 3 times too large."}, "notes": ["The gradients are for atoms at rest. Vzz is the tensor's principal value of largest size. A coupling is the size of eQVzz/h, for the isotope's tabulated quadrupole moment Q (Stone, IAEA, INDC(NDS)-0833, 2021). A site's number counts its element's sites in the structure's order.", "Spin–orbit coupling is left out, which can move the gradients at and beside U and Np. In our tests it moved some heavy elements' by next to nothing, and Bi's in Bi₂Se₃ by over half.", "The gradients are those of the magnetic state, whose order, uneven filling of the orbitals or slight distortion can give a site a gradient or an asymmetry that the structure's symmetry forbids. Where it makes a site's atoms differ, the largest is given. An NQR line leaves out the hyperfine field of that order, which would split it.", "The remaining notes are on the crystal's structure and ground state.", "A partly filled 5f shell has several states in r²SCAN, and a calculation can end in one that is up to 0.1 eV per atom above the lowest, with another gap and another ranking of the magnetic orders.", "The ground state's moments on uranium and neptunium are the spins alone, without the orbital moments that spin–orbit coupling brings. The real moments on uranium and neptunium, and their order, may be quite different, or they may vanish.", "r²SCAN puts the filled 5f levels of uranium and neptunium too high and the empty ones too low, which can close a gap, and then makes its magnetic order unreliable.", "r²SCAN+rVV10 can give a metal moments that are too large, or that the real one lacks, and can choose the wrong order."], "caution": "Some of these results are doubtful; see the notes after them.", "structure": {"cell": {"a": 8.209, "c": 23.037}, "sites": [["Rb", "9d", 0.5, 0, 0.5], ["U", "9e", 0.5, 0, 0], ["Np", "3a", 0, 0, 0], ["S", "6c", 0, 0, 0.2683], ["S", "18h", 0.1654, 0.8346, 0.6029]], "relaxed_in": "r²SCAN+rVV10", "starting_structure": "a calculated one from the Alexandria database"}, "values": {"sites": {"Rb": {"Vzz_1e21_V_per_m2": -5.29, "asymmetry": 0.61, "Vzz_axis": "along c", "isotope": "87Rb", "quadrupole_coupling_size_MHz": 17.1, "highest_NQR_line_MHz": 9.05}, "U": {"Vzz_1e21_V_per_m2": null}, "Np": {"Vzz_1e21_V_per_m2": null}, "S1": {"Vzz_1e21_V_per_m2": 0.19, "asymmetry": 0.0, "isotope": "33S", "quadrupole_coupling_size_MHz": 0.32, "highest_NQR_line_MHz": 0.16}, "S2": {"Vzz_1e21_V_per_m2": 0.47, "asymmetry": 0.96, "isotope": "33S", "quadrupole_coupling_size_MHz": 0.789, "highest_NQR_line_MHz": 0.451}}}, "ground_state": {"method": "r²SCAN+rVV10", "program": "dft", "energy_above_hull_meV_per_atom": 8, "magnetic_order": "ferromagnetic", "kind_of_order_is_decided_in_this_method": false}, "notes_on_the_results": {"notes": ["In 10²¹ V/m², Vzz comes out as +11.7 (asymmetry 0.10) at U and +20.6 (asymmetry 0.00) at Np. That isn't given as a value, since the f shell may be partly filled, and this calculation can't be relied on for which of its orbitals are filled.", "At S1 and S2, a coarser mesh of k-points may change the gradient by up to a quarter, or by 0.04 × 10²¹ V/m² where it is small.", "Where the asymmetry is near 1, Vzz's sign and axis say little.", "The remaining notes are on the crystal's structure and ground state.", "The magnetic order is undecided, since the lowest states are too close to rank with confidence.", "Spin–orbit coupling takes the ground state's density of states at the Fermi level from 0.24 to 0.49 per eV per atom."]}, "run_times": {"this_property": ["r²SCAN+rVV10 single point with electric field gradients, 2 runs (15 atoms, spin-polarised): 3.6 min (6×6×6 k-mesh) and 5.3 min (448 k-points) on 16 vCPUs (Intel Xeon)."]}}